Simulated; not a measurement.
{"formula": "Fr2LiSbBr6", "space_group": "Fm-3m", "property": "relaxed structure and formation energy", "method": {"name": "r²SCAN+rVV10", "program": "dft", "known_error": "On compounds with a large volume per atom in our tests, it missed measured formation enthalpies by 0.06 eV per atom and volumes by 1.7% on average."}, "notes": ["A learned potential took the relaxation's first steps, and DFT finished it. No distortion of lower symmetry was looked for, except any that an order of spins or orbitals brings, so the crystal may be unstable against one.", "The values with spin–orbit coupling rest on a further run, with no atom moved. All the others leave it out.", "The hull is built from a list of measured and predicted phases of these elements, in the same method. Most of those were relaxed by a learned potential and then loosely by DFT, which in a few left the potential's cell as it was.", "Our list of phases has no other structure of this formula, so none was compared.", "Nearly all the compounds of Fr from which the hull is built are copies of like elements' compounds, so a missing competing phase is likelier than usual.", "Francium has no stable isotope, so this crystal is radioactive.", "The gap of a halide in r²SCAN+rVV10 is typically 25 to 35% too narrow, by our tests."], "structure": {"cell": {"a": 11.047}, "sites": [["Fr", "8c", 0.25, 0.25, 0.25], ["Li", "4a", 0, 0, 0], ["Sb", "4b", 0.5, 0.5, 0.5], ["Br", "24e", 0.2471, 0, 0]], "relaxed_in": "r²SCAN+rVV10", "before_relaxation": {"source": "a guess, made by putting other elements into another crystal's structure, with its cell estimated from like compounds, by learned potentials and a fit to DFT's volumes", "space_group": "Fm-3m", "cell": {"a": 11.206}, "sites": [["Fr", "8c", 0.25, 0.25, 0.25], ["Li", "4a", 0, 0, 0], ["Sb", "4b", 0.5, 0.5, 0.5], ["Br", "24e", 0.2473, 0, 0]]}}, "values": {"formation_energy_eV_per_atom": -1.47, "energy_above_hull_meV_per_atom": 8, "band_gap_eV": 2.61, "gap_is_direct": false, "least_direct_gap_eV": 3.03, "density_g_per_cm3": 5.19, "volume_Å3_per_atom": 33.71, "magnetic_order": "none", "formation_energy_with_spin_orbit_eV_per_atom": -1.464, "band_gap_with_spin_orbit_eV": 2.53, "least_direct_gap_with_spin_orbit_eV": 2.94, "dimensions_of_bonding": 3, "is_polar": false, "nearest_neighbours_Å": {"Li–Br": 2.73, "Sb–Br": 2.79, "Fr–Br": 3.91}, "neighbours": {"Fr": "12 Br at 3.91 Å [FrBr₁₂ cuboctahedron]", "Li": "6 Br at 2.73 Å [LiBr₆ octahedron]", "Sb": "6 Br at 2.79 Å [SbBr₆ octahedron]", "Br": "1 Li at 2.73 Å, 1 Sb at 2.79 Å and 4 Fr at 3.91 Å"}, "lowest_mixture_of_other_formulas": [{"formula": "Fr3Sb2Br9", "space_group": "P-3m1", "share_of_atoms": 0.7, "formation_energy_eV_per_atom": -1.33, "structure_is_by_analogy": true}, {"formula": "Fr3Li2Br5", "space_group": "Imm2", "share_of_atoms": 0.167, "formation_energy_eV_per_atom": -1.892, "structure_is_by_analogy": true}, {"formula": "LiBr", "space_group": "Fm-3m", "share_of_atoms": 0.133, "formation_energy_eV_per_atom": -1.736, "structure_is_from": "the Materials Project"}], "energy_above_that_mixture_meV_per_atom": 8}, "notes_on_the_results": {"notes": ["Through its 6 Br, Li shares corners with 6 Sb. Through its 6 Br, Sb shares corners with 6 Li. That count leaves out Fr.", "The formation energy is relative to bcc Fr (a calculated form, as the solid has never been made), bcc Li, rhombohedral Sb and solid Br₂.", "The relaxed crystal is itself among the listed phases, one built by analogy with a form of Cs₂LiSbBr₆.", "No moments survive from a start with parallel spins.", "The band gap is indirect, from X to L. The least direct gap lies at L."]}, "run_times": {"relaxation_and_ground_state": ["The learned potential PET-MAD, first guess at the structure, which DFT may not use (10 atoms): 11 s on 4 vCPUs (Intel Xeon).", "r²SCAN+rVV10 single point, 3 runs (10 atoms): from 31 s (16 k-points) to 49 s (3×3×3 k-mesh, spin-polarised) on 4 vCPUs (Intel Xeon), summing to 1.9 min.", "r²SCAN+rVV10 relaxation (10 atoms, 3×3×3 k-mesh, 4 steps): 70 s on 4 vCPUs (Intel Xeon).", "r²SCAN+rVV10 single point with band energies, 2 runs (10 atoms, 3×3×3 k-mesh): 28 s (bands at 22 k-points) and 34 s (bands at 6 k-points) on 4 vCPUs (Intel Xeon).", "r²SCAN+rVV10+SOC single point with band energies (10 atoms, 16 k-points, bands at 9 k-points): 31 s on 16 vCPUs (Intel Xeon).", "Together these used 25 vCPU-minutes."]}}